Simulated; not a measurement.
{"formula": "Yb3SnO", "space_group": "Pm-3m", "property": "Bader charges", "method": {"name": "r²SCAN, with Bader's analysis of the density", "program": "our DFT code", "known_error": "In our tests on over 100 crystals, our DFT code's and VASP's mean charges of an element differed by 0.01 e in the median, and by about 0.3 e at most, in perchlorates, where our DFT code's match a calculation with all the electrons."}, "notes": ["A Bader charge is not an oxidation state: in a salt it's usually smaller, and in an alloy it also counts how the atoms share the space.", "Our own script averages the atoms' charges, and gives any maximum of the density on a bond between two like atoms of a non-metal or metalloid to those atoms.", "Electrons between the atoms, as in an electride, count as an atom's unless the density has a maximum there.", "The values leave out spin–orbit coupling.", "The remaining notes are on the crystal's structure and ground state.", "r²SCAN binds trivalent Yb too weakly, by about 0.6 eV for each Yb atom beyond its usual error, and divalent YbCl₂ by 0.4, in our tests against measurement."], "caution": "The crystal's structure or ground state is in some doubt; see the notes after the results.", "structure": {"cell": {"a": 4.758}, "sites": [["Yb", "3c", 0, 0.5, 0.5], ["Sn", "1a", 0, 0, 0], ["O", "1b", 0.5, 0.5, 0.5]], "relaxed_in": "r²SCAN", "starting_structure": "a measured one from the Crystallography Open Database"}, "values": {"mean_charges_e": {"Yb": 1.25, "Sn": -2.24, "O": -1.51}, "mean_basin_volumes_Å3": {"Yb": 17.4, "Sn": 42.7, "O": 12.8}}, "ground_state": {"method": "r²SCAN", "program": "our DFT code", "energy_above_hull_meV_per_atom": 0, "magnetic_order": "none"}, "notes_on_the_results": {"notes": ["The remaining notes are on the crystal's structure and ground state.", "r²SCAN puts ytterbium's filled 4f states too high, which often closes a gap. In that functional the crystal's electrons nearly fill whole bands, so the real one may well be a semiconductor.", "Spin–orbit coupling takes the ground state's density of states at the Fermi level from 0.39 to 8.24 per eV per atom. So large a change may come from a sharp peak, and is then unreliable."]}, "run_times": {"this_property": ["Our DFT code, r²SCAN single point with Bader charges (5 atoms, 864 k-points): 21 s on 4 vCPUs (AMD EPYC)."]}}